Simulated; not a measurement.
{"formula": "FeNi3Rh", "space_group": "P1", "property": "relaxed structure and formation energy", "method": {"name": "r²SCAN", "program": "dft", "known_error": "On magnetic metals in our tests, it missed measured formation enthalpies by 0.08 eV per atom and volumes by 2% on average. Its competing phases and elements may have used any of our builds. Put on one zero, their energies agreed within 0.13 meV per atom in nine of ten, but about one magnetic run in fifty ended in another state."}, "notes": ["A learned potential took the relaxation's first steps, and DFT finished it. No distortion of lower symmetry was looked for, except any that an order of spins or orbitals brings, so the crystal may be unstable against one.", "The hull is built from a list of measured and predicted phases of these elements, in the same method. Most of those were relaxed by a learned potential and then loosely by DFT, which in a few left the potential's cell as it was.", "In our tests the cohesive energies of 22 transition metals missed by 0.4 eV per atom on average, and a compound carries its elements' errors in proportion.", "The states at the Fermi level are averaged over about 0.1 eV.", "A label such as Fe1 counts that element's sites, in the structure's order.", "The formation energy is relative to ferromagnetic bcc Fe, ferromagnetic fcc Ni and fcc Rh.", "Our list of phases has no other structure of this formula, so none was compared.", "r²SCAN puts the magnetic metals Cr, Fe and Co too low in energy beside many of their compounds, so one that has been made can seem unstable, most of all where that element is among its competing phases. In our tests, the formation energies of CoSb, Co₂P, Zr₂Co, HfCo₂, FeGe, FeSi and Cr₃Si lay about 0.1 to 0.2 eV per atom above measured ones, but those of Pt's alloys with Cr or Fe (CrPt₃, FePt, FePt₃ and Fe₃Pt) lay about as far below.", "The calculation leaves out spin–orbit coupling, which is strong on Rh, and can change or remove the moments, and with them the order and any gap.", "r²SCAN can give a metal moments that are too large, or that the real one lacks, and can choose the wrong order."], "values": {"formation_energy_eV_per_atom": -0.059, "energy_above_hull_meV_per_atom": 50, "cohesive_energy_eV_per_atom": 4.87, "band_gap_eV": 0.0, "states_at_fermi_level_per_eV_per_atom": 0.82, "unenhanced_sommerfeld_coefficient_mJ_per_K2_per_mol_of_atoms": 1.93, "density_g_per_cm3": 9.57, "volume_Å3_per_atom": 11.62, "magnetic_order": "ferromagnetic", "kind_of_order_is_decided_in_this_method": true, "net_moment_μB_per_formula_unit": 6.12, "dimensions_of_bonding": 3, "is_polar": true, "nearest_neighbours_Å": {"Fe–Ni": 2.47, "Ni–Ni": 2.48, "Fe–Rh": 2.5, "Ni–Rh": 2.52}, "neighbours": {"Fe1": "9 Ni at 2.47 to 2.60 Å, 2 Rh at 2.52 and 2.55 Å and 1 Fe at 2.59 Å [cuboctahedron]", "Fe2": "8 Ni at 2.49 to 2.60 Å, 3 Rh (1 at 2.50, 1 at 2.56 and 1 at 2.59 Å) and 1 Fe at 2.59 Å [cuboctahedron]", "Ni1, Ni3 and Ni6": "3 Fe at 2.48 to 2.60 Å, 6 Ni at 2.48 to 2.61 Å and 3 Rh at 2.52 to 2.58 Å [cuboctahedron]", "Ni2": "2 Fe at 2.47 and 2.53 Å, 8 Ni at 2.48 to 2.61 Å and 2 Rh at 2.54 and 2.55 Å [cuboctahedron]", "Ni4": "5 Ni at 2.49 to 2.58 Å, 4 Fe (1 at 2.52, 2 at 2.55 and 1 at 2.58 Å) and 3 Rh (1 at 2.53, 1 at 2.56 and 1 at 2.58 Å) [cuboctahedron]", "Ni5": "7 Ni at 2.51 to 2.58 Å, 2 Fe at 2.52 and 2.53 Å and 3 Rh (1 at 2.53, 1 at 2.56 and 1 at 2.57 Å) [cuboctahedron]", "Rh1": "9 Ni at 2.52 to 2.57 Å, 2 Fe at 2.55 and 2.59 Å and 1 Rh at 2.61 Å [cuboctahedron]", "Rh2": "3 Fe (1 at 2.50, 1 at 2.52 and 1 at 2.56 Å), 8 Ni at 2.53 to 2.58 Å and 1 Rh at 2.61 Å [cuboctahedron]"}, "lowest_mixture_of_other_formulas": [{"formula": "Fe2Ni5Rh", "space_group": "Pbam", "share_of_atoms": 0.8, "formation_energy_eV_per_atom": -0.136, "structure_is_from": "Alexandria"}, {"formula": "Ni4Rh", "space_group": "I4/m", "share_of_atoms": 0.125, "formation_energy_eV_per_atom": -0.002, "structure_is_from": "Alexandria"}, {"formula": "Rh", "share_of_atoms": 0.075}], "energy_above_that_mixture_meV_per_atom": 50}, "structure": {"cell": {"a": 4.392, "b": 5.089, "c": 5.695, "alpha": 103.09, "beta": 96.94, "gamma": 106.98}, "sites": [["Fe", "1a", 0, 0, 0], ["Fe", "1a", 0.1921, 0.3973, 0.4123], ["Ni", "1a", 0.1979, 0.9086, 0.405], ["Ni", "1a", 0.3915, 0.2911, 0.8049], ["Ni", "1a", 0.3942, 0.8054, 0.8073], ["Ni", "1a", 0.5943, 0.1963, 0.1994], ["Ni", "1a", 0.7908, 0.0984, 0.6073], ["Ni", "1a", 0.9967, 0.489, 0.0063], ["Rh", "1a", 0.5935, 0.6995, 0.1989], ["Rh", "1a", 0.7968, 0.5966, 0.6085]], "relaxed_in": "r²SCAN", "before_relaxation": {"source": "a calculated one from the Alexandria database", "space_group": "P1", "cell": {"a": 4.435, "b": 5.131, "c": 5.738, "alpha": 102.99, "beta": 97.05, "gamma": 107.04}, "sites": [["Fe", "1a", 0, 0, 0], ["Fe", "1a", 0.1918, 0.3945, 0.4113], ["Ni", "1a", 0.1978, 0.9067, 0.4035], ["Ni", "1a", 0.3903, 0.2897, 0.8032], ["Ni", "1a", 0.3938, 0.8017, 0.8061], ["Ni", "1a", 0.5936, 0.1943, 0.1981], ["Ni", "1a", 0.7941, 0.0992, 0.6077], ["Ni", "1a", 0.9964, 0.4884, 0.0064], ["Rh", "1a", 0.5929, 0.698, 0.1988], ["Rh", "1a", 0.7967, 0.5961, 0.6067]]}}, "run_times": {"relaxation_and_ground_state": ["The learned potential PET-OMat, first guess at the structure, which DFT may not use (10 atoms): 11 s on 4 vCPUs (AMD EPYC).", "r²SCAN single point (10 atoms, 80 k-points, spin-polarised): 69 s on 4 vCPUs (Intel Xeon).", "r²SCAN single point, 25 runs: from 9 s (10 atoms, 288 k-points, light settings) to 1.7 min (40 atoms, 72 k-points, spin-polarised, light settings) on 16 vCPUs (AMD EPYC), summing to 22 min.", "r²SCAN relaxation, 2 runs (spin-polarised): 70 s (10 atoms, 378 k-points, 5 steps) and 2.2 min (20 atoms, 192 k-points, 6 steps) on 16 vCPUs (AMD EPYC).", "r²SCAN single point with band energies, 3 runs (10 atoms, 800 k-points, spin-polarised): from 1.7 min (bands at 315 k-points) to 3.9 min (bands at 314 k-points) on 16 vCPUs, summing to 7.4 min.", "Together these used 8.7 vCPU-hours."]}}